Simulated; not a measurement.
{"formula": "Zr4ZnC3", "space_group": "P6_3/mmc", "property": "orbital make-up of the electronic states", "method": {"name": "r²SCAN, with Löwdin's projections of the states", "program": "our DFT code", "known_error": "In our tests on 61 crystals, our DFT code and VASP agreed within 0.05 eV on a centre and 1 point on a share nine times in ten, but another choice of orbitals often changes a share by 10 to 60% of itself, and typically moves a centre by 0.1 eV, or by 0.3 for an early metal's d and 0.7 for a metal's p."}, "notes": ["Our DFT code projects the states on free atoms' orbitals, made orthogonal by Löwdin's method, and our own script averages over energy, so counts and shares are approximate.", "A shell's centre is the mean energy of the middle 80% of its filled states, over all its element's atoms, and its marks are the means around their 10% and 90% points. Its count includes its share of the bonds, so a formally empty shell has one too.", "In our tests against measurement (in arXiv:1505.05245 and arXiv:2007.11150), r²SCAN put the d states of Zn and Cd 1.6 to 3.2 eV too high.", "Energies are from the Fermi level, and states are counted down to −17 eV. A shell may have gaps between its marks, so its centre is a mean and needn't be a level. Weight in a distant band can pull a mark far out, and the centre too.", "Densities of states are of both spins, and are converged to about 5%, except beside narrow peaks and in dips. Those at the Fermi level are averaged over about 0.1 eV, so beside a steep edge they take in its tail.", "The rest of the states lies in shells that aren't named, such as most elements' outer s, or in no orbital, as between the atoms. Most metals' empty p shells aren't projected on, so their neighbours' counts and shares take in part of that weight."], "structure": {"cell": {"a": 3.34, "c": 25.065}, "sites": [["Zr", "4e", 0, 0, 0.158], ["Zr", "4f", "1/3", "2/3", 0.0525], ["Zn", "2c", "1/3", "2/3", 0.25], ["C", "2a", 0, 0, 0], ["C", "4f", "1/3", "2/3", 0.6112]], "relaxed_in": "r²SCAN", "starting_structure": "a calculated one from the Open Quantum Materials Database"}, "values": {"filled_shells": {"Zr 4d": {"electrons_per_atom": 2.9, "centre_eV": null, "lower_mark_eV": null, "upper_mark_eV": -0.4}, "Zn 3d": {"electrons_per_atom": 9.9, "centre_eV": -6.76, "lower_mark_eV": -6.9, "upper_mark_eV": -6.6}, "C 2p": {"electrons_per_atom": 3.3, "centre_eV": -2.88, "lower_mark_eV": -4.3, "upper_mark_eV": -1.8}}, "states_at_the_fermi_level_per_eV_per_atom": 0.32, "mean_states_per_eV_per_atom_in_ranges_from_the_fermi_level": {"−1.5 to 0 eV": 0.36, "−0.3 to 0 eV": 0.5, "0 to 0.3 eV": 0.24, "0 to 1.5 eV": 0.33}, "shares_at_the_fermi_level_percent": {"Zr 4d": 67, "C 2p": 10, "the rest": 23}, "states_at_the_fermi_level_per_eV_per_atom_of_its_element": {"Zr 4d": 0.42, "Zn 3d": 0.012, "C 2p": 0.086}}, "ground_state": {"method": "r²SCAN", "program": "our DFT code", "energy_above_hull_meV_per_atom": 51, "magnetic_order": "none"}, "notes_on_the_results": {"notes": ["Part of Zr 4d lies far down, among the s bands, which pull its lower mark down to −8.0 eV, and can pull its centre too, which comes out at −2.77 eV, so neither is given as a value.", "Within 1.5 eV of the Fermi level the density of states, per eV and atom and averaged over about 0.1 eV, is highest (0.63) at −0.30 eV. It stays above half of that from −0.83 to +0.03 eV. Within 1.5 eV of the Fermi level it is lowest (0.14) at −1.35 eV."]}, "run_times": {"this_property": ["Our DFT code, r²SCAN single point with density of states (16 atoms, 432 k-points, 1,587-point k-mesh for the density of states): 19 s on 16 vCPUs (AMD EPYC)."]}}